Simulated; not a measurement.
{"formula": "V3Se4", "space_group": "C2/m", "property": "surface energy and work function", "of": {"face": "(2 0 -1)", "termination": "Se, with VSe at 0.42 Å beneath it as cut"}, "method": {"name": "r²SCAN on a slab", "program": "dft", "known_error": "In our r²SCAN tests on four faces of Fe and Ni, work functions were 0.25 to 1.0 eV too low, and Fe's mean surface energy matched measurement; other magnets' are untested."}, "notes": ["The slab was started in the crystal's magnetic order, and no other was tried at the face.", "The surface stress is rough: in our test on one face of a metal, it went from 0.8 to 1.9 N/m with the mesh and the thickness.", "The moments are sizes, for each element's outermost atoms, however deep those lie. Each is within a sphere whose radius is about 0.4 of its atom's shortest bond, so a change in that bond at the face changes the value by that alone.", "The cut breaks 8.2 V–Se (2.66 Å) bonds per nm², for the two new faces together.", "The slab is bare and stoichiometric. A learned potential (PET-OMat) chose its cut and starting positions, from which r²SCAN relaxed it. A reconstruction may have been missed, and no other thickness was tried.", "The remaining notes are on the crystal's structure and ground state.", "r²SCAN can give a metal moments that are too large, or that the real one lacks, and can choose the wrong order.", "r²SCAN's large moments on V made several metals' volumes over 5% too large in our tests."], "caution": "Some of these results are doubtful; see the notes after them.", "structure": {"cell": {"a": 13.31, "b": 3.6, "c": 6.352, "beta": 116.9}, "sites": [["V", "2a", 0, 0, 0], ["V", "4i", 0.2569, 0, 0.2913], ["Se", "4i", 0.1147, 0, 0.448], ["Se", "4i", 0.3647, 0, 0.0259]], "relaxed_in": "r²SCAN", "starting_structure": "a measured one from the Crystallography Open Database", "slab": {"atoms": 28, "thickness_A": 11.1, "surface_cell": {"a": 7.2, "b": 7.01, "gamma": 76.2}}}, "values": {"surface_energy_J_per_m2": 0.36, "work_function_eV": 4.95, "tensile_surface_stress_averaged_over_directions_N_per_m": 0.8, "outer_atoms_move_out_from_slab_middle_A": {"Se": 0.04}, "moment_within_spheres_of_topmost_atoms_μB": {"V": 1.72}, "their_moment_within_spheres_in_the_crystal_μB": {"V": 1.89}}, "ground_state": {"method": "r²SCAN", "program": "dft", "energy_above_hull_meV_per_atom": 0, "magnetic_order": "antiferromagnetic"}, "notes_on_the_results": {"notes": ["The slab has a gap of 0.20 eV, at whose middle the Fermi level is taken.", "The atoms of so soft a crystal can stay where the learned potential left them, with forces under the limit, so the outer atoms' moves are unsure.", "The remaining notes are on the crystal's structure and ground state.", "Its volume ends 6% larger than in the measured structure from which it began, which is beyond the usual error.", "In its magnetic order, a distortion strains the crystal by up to 1.1% and shifts atoms by up to 0.04 Å, which is averaged out in the structure that is given.", "The ground state's bands, in r²SCAN, touch or overlap only slightly, and that functional can close a real gap."]}, "run_times": {"this_property": ["The learned potential PET-OMat, first guess at the structure, which DFT may not use (14 atoms): 7 s on 4 vCPUs (Intel Xeon).", "The learned potential PET-OMat, screening and relaxations of candidate slabs, 2 runs (at most 96 atoms): 1.7 min (1 face) and 3.4 min (14 faces) on 16 vCPUs.", "r²SCAN relaxation in a fixed cell (28 atoms, 36 k-points, spin-polarised, cell with vacuum, 5 steps): 4.5 min on 16 vCPUs (AMD EPYC).", "r²SCAN relaxation in a fixed cell (56 atoms, 24 k-points, spin-polarised, cell with vacuum, 6 steps): 90 min on 32 vCPUs (Intel Xeon).", "r²SCAN single point, 3 runs (spin-polarised): from 84 s (14 atoms, 800 k-points) to 2.6 min (14 atoms, 768 k-points) on 16 vCPUs, summing to 6.2 min.", "r²SCAN single point (56 atoms, 40 k-points, spin-polarised, cell with vacuum): 29 min on 32 vCPUs (Intel Xeon).", "r²SCAN single point with band energies (28 atoms, 64 k-points, bands at 20 k-points, spin-polarised, cell with vacuum): 3.8 min on 16 vCPUs (AMD EPYC).", "Together these used 69 vCPU-hours.", "These runs were for 2 cuts of its faces together."]}}